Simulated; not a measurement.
{"material": "amorphous Hf₀.₈Mg₀.₂O₁.₁N₀.₄₇ on 4H-SiC", "family": "amorphous insulators on GaN and silicon carbide", "design": {"channel": "4H-SiC", "host": "Hf", "guest": "Mg", "share": 0.2, "nitrogen": 0.3}, "what": "one periodic stack of amorphous Hf₀.₈Mg₀.₂O₁.₁N₀.₄₇ and 4H-SiC(0001), with two interfaces", "formula": "Hf32Mg8C120H24N22O51Si120", "method": "Quenched from the melt with the learned potential PET-MAD, and partly relaxed in r²SCAN with the channel's inner planes held. The barriers use this stack's line-up, HSE06 edges for the channel, and dielectric-dependent PBE0 edges for the vibrating glass. The channel is two mirrored halves, whose backs are capped with hydrogen and face each other across a gap.", "check_against_measurements": {"summary": "Barriers for holes were compared with 18 photoemission values from three groups, mostly of simple oxides on GaN. A change of insulator within one group's values was 0.63 eV off, against 1.03 eV for predicting no change, but among the metal oxides alone it was hardly better than predicting no change. Barriers for electrons failed the same check (1.6 eV off, no better than no change), and oxynitrides, the interface's own dipole and the other properties are unchecked.", "properties": {"barrier for holes": {"bar": "missed, with an error in a change of 0.63 eV, where 0.5 was allowed and predicting no change gives 1.03", "least_change_taken_as_resolved": "0.65 eV"}}, "failed": {"barrier for electrons": "an error in a change of 1.63 eV, against a bar of 0.50 and 1.60 for predicting no change"}}, "known_limit": "Against 12 measured cases on GaN and SiC, ten of this method's conduction edges were within about 0.8 eV, as often high as low. MgO's was about 3 eV too low, and that of an oxide of Al and Ti 1.5 eV too high. So a change in the barrier for electrons between insulators was no better than predicting none.", "caveats": ["By our own rule, a cell is partly crystallised if its cations' strongest Bragg peak is over half a perfect crystal's. Glassy ones have 0.15 to 0.4 of it, and some lie between.", "The hybrid's gaps of these glasses can miss those of real films by about 2 eV either way. Silica's is 9.9 eV against a measured 8.9 (Afanas'ev and Stesmans, 2000), and MgO's barriers on GaN are 2.3 eV for holes and 0.1 for electrons, against a measured 1.2 and 2.8 (Supardan and colleagues, 2019)."], "against_photoemission": "This very pair wasn't compared. In the check's HfO₂ on 4H-SiC, the insulator's conduction edge over the channel's valence edge is 0.23 eV above one group's measured value, and the barrier for holes is 0.57 eV above one group's measured value. Nitrogen moves the valence edge, and this design may miss by another amount.", "quench_ps": 13.8, "partly_crystallised": false, "strongest_bragg_peak_of_the_cations": 0.253, "barriers_ev": {"electrons": 0.806, "holes": 0.542}, "r2scan_gap_at_one_k_point_ev": 1.427, "largest_force_left_ev_angstrom": 0.069, "structure_from_learned_potential": {"lattice_angstrom": [[9.228, 5.328, 0.0], [-9.228, 5.328, 0.0], [0.0, 0.0, 43.724]], "sites_fractional": [["Si", 0.0003, 0.5041, 0.6265], ["Si", 0.1671, 0.8379, 0.626], ["Si", 0.9961, 0.9972, 0.6265], ["Si", 0.1635, 0.336, 0.6272], ["Si", 0.3312, 0.666, 0.6289], ["Si", 0.3328, 0.1699, 0.6279], ["Si", 0.498, 0.4975, 0.6256], ["Si", 0.6622, 0.8267, 0.6279], ["Si", 0.4989, 0.0002, 0.6272], ["Si", 0.6686, 0.3331, 0.6251], ["Si", 0.8319, 0.6646, 0.6254], ["Si", 0.8317, 0.1689, 0.6296], ["C", 0.1672, 0.6693, 0.6128], ["C", 0.3343, 0.0035, 0.6128], ["C", 0.1635, 0.167, 0.6133], ["C", 0.3317, 0.5004, 0.613], ["C", 0.4979, 0.8321, 0.6135], ["C", 0.5, 0.3326, 0.6123], ["C", 0.6646, 0.6645, 0.6119], ["C", 0.8298, 0.9991, 0.6141], ["C", 0.666, 0.1651, 0.6126], ["C", 0.834, 0.5002, 0.6116], ["C", 0.9987, 0.8336, 0.6121], ["C", 0.9972, 0.3347, 0.6133], ["Si", 0.1671, 0.6671, 0.5694], ["Si", 0.3338, 0.0009, 0.5694], ["Si", 0.166, 0.1667, 0.5696], ["Si", 0.3329, 0.5003, 0.5694], ["Si", 0.4995, 0.833, 0.5698], ["Si", 0.4997, 0.3329, 0.569], ["Si", 0.6661, 0.6665, 0.5689], ["Si", 0.8325, 0.0001, 0.5699], ["Si", 0.6667, 0.1659, 0.5693], ["Si", 0.8337, 0.5, 0.5687], ["Si", 0.9999, 0.8336, 0.5689], ["Si", 0.9992, 0.3332, 0.5696], ["C", 0.1667, 0.5, 0.5549], ["C", 0.3333, 0.8333, 0.5549], ["C", 0.1667, 1.0, 0.5549], ["C", 0.3333, 0.3333, 0.5549], ["C", 0.5, 0.6667, 0.5549], ["C", 0.5, 0.1667, 0.5549], ["C", 0.6667, 0.5, 0.5549], ["C", 0.8333, 0.8333, 0.5549], ["C", 0.6667, 1.0, 0.5549], ["C", 0.8333, 0.3333, 0.5549], ["C", 0.0, 0.6667, 0.5549], ["C", 0.0, 0.1667, 0.5549], ["Si", 0.1667, 0.5, 0.5116], ["Si", 0.3333, 0.8333, 0.5116], ["Si", 0.1667, 1.0, 0.5116], ["Si", 0.3333, 0.3333, 0.5116], ["Si", 0.5, 0.6667, 0.5116], ["Si", 0.5, 0.1667, 0.5116], ["Si", 0.6667, 0.5, 0.5116], ["Si", 0.8333, 0.8333, 0.5116], ["Si", 0.6667, 1.0, 0.5116], ["Si", 0.8333, 0.3333, 0.5116], ["Si", 0.0, 0.6667, 0.5116], ["Si", 0.0, 0.1667, 0.5116], ["C", 0.1667, 0.6667, 0.4972], ["C", 0.3333, 0.0, 0.4972], ["C", 0.1667, 0.1667, 0.4972], ["C", 0.3333, 0.5, 0.4972], ["C", 0.5, 0.8333, 0.4972], ["C", 0.5, 0.3333, 0.4972], ["C", 0.6667, 0.6667, 0.4972], ["C", 0.8333, 0.0, 0.4972], ["C", 0.6667, 0.1667, 0.4972], ["C", 0.8333, 0.5, 0.4972], ["C", 0.0, 0.8333, 0.4972], ["C", 0.0, 0.3333, 0.4972], ["Si", 0.1667, 0.6667, 0.454], ["Si", 0.3333, 0.0, 0.454], ["Si", 0.1667, 0.1667, 0.454], ["Si", 0.3333, 0.5, 0.454], ["Si", 0.5, 0.8333, 0.454], ["Si", 0.5, 0.3333, 0.454], ["Si", 0.6667, 0.6667, 0.454], ["Si", 0.8333, 0.0, 0.454], ["Si", 0.6667, 0.1667, 0.454], ["Si", 0.8333, 0.5, 0.454], ["Si", 0.0, 0.8333, 0.454], ["Si", 0.0, 0.3333, 0.454], ["C", 1.0, 0.5, 0.4397], ["C", 0.1667, 0.8333, 0.4397], ["C", 0.0, 0.0, 0.4397], ["C", 0.1667, 0.3333, 0.4397], ["C", 0.3333, 0.6667, 0.4397], ["C", 0.3333, 0.1667, 0.4397], ["C", 0.5, 0.5, 0.4397], ["C", 0.6667, 0.8333, 0.4397], ["C", 0.5, 1.0, 0.4397], ["C", 0.6667, 0.3333, 0.4397], ["C", 0.8333, 0.6667, 0.4397], ["C", 0.8333, 0.1667, 0.4397], ["Si", 1.0, 0.5, 0.3964], ["Si", 0.1667, 0.8333, 0.3964], ["Si", 0.0, 0.0, 0.3964], ["Si", 0.1667, 0.3333, 0.3964], ["Si", 0.3333, 0.6667, 0.3964], ["Si", 0.3333, 0.1667, 0.3964], ["Si", 0.5, 0.5, 0.3964], ["Si", 0.6667, 0.8333, 0.3964], ["Si", 0.5, 1.0, 0.3964], ["Si", 0.6667, 0.3333, 0.3964], ["Si", 0.8333, 0.6667, 0.3964], ["Si", 0.8333, 0.1667, 0.3964], ["C", 0.1667, 0.6667, 0.382], ["C", 0.3333, 0.0, 0.382], ["C", 0.1667, 0.1667, 0.382], ["C", 0.3333, 0.5, 0.382], ["C", 0.5, 0.8333, 0.382], ["C", 0.5, 0.3333, 0.382], ["C", 0.6667, 0.6667, 0.382], ["C", 0.8333, 0.0, 0.382], ["C", 0.6667, 0.1667, 0.382], ["C", 0.8333, 0.5, 0.382], ["C", 0.0, 0.8333, 0.382], ["C", 0.0, 0.3333, 0.382], ["H", 0.1667, 0.6667, 0.3575], ["H", 0.3333, 0.0, 0.3575], ["H", 0.1667, 0.1667, 0.3575], ["H", 0.3333, 0.5, 0.3575], ["H", 0.5, 0.8333, 0.3575], ["H", 0.5, 0.3333, 0.3575], ["H", 0.6667, 0.6667, 0.3575], ["H", 0.8333, 0.0, 0.3575], ["H", 0.6667, 0.1667, 0.3575], ["H", 0.8333, 0.5, 0.3575], ["H", 0.0, 0.8333, 0.3575], ["H", 0.0, 0.3333, 0.3575], ["Si", 0.004, 0.5101, 0.0002], ["Si", 0.1718, 0.8377, 0.9992], ["Si", 0.0044, 0.0061, 0.9994], ["Si", 0.1703, 0.3373, 0.0018], ["Si", 0.3361, 0.6715, 0.9999], ["Si", 0.34, 0.1726, 0.9991], ["Si", 0.5052, 0.5042, 0.9998], ["Si", 0.6693, 0.8372, 0.0014], ["Si", 0.5083, 0.0064, 1.0], ["Si", 0.6701, 0.3399, 0.9996], ["Si", 0.8372, 0.6743, 0.0002], ["Si", 0.836, 0.1718, 0.0005], ["C", 0.1707, 0.6718, 0.0151], ["C", 0.3387, 0.0043, 0.014], ["C", 0.1708, 0.1697, 0.0144], ["C", 0.3378, 0.5043, 0.014], ["C", 0.5026, 0.8376, 0.0147], ["C", 0.5037, 0.3384, 0.0147], ["C", 0.6696, 0.67, 0.0151], ["C", 0.8376, 0.0054, 0.0145], ["C", 0.6712, 0.1732, 0.0146], ["C", 0.8359, 0.5061, 0.0145], ["C", 0.0043, 0.8392, 0.0141], ["C", 0.0025, 0.3397, 0.0141], ["Si", 0.1673, 0.6679, 0.0577], ["Si", 0.3343, 0.0006, 0.0571], ["Si", 0.1674, 0.167, 0.0576], ["Si", 0.3339, 0.5003, 0.0575], ["Si", 0.4999, 0.8341, 0.0576], ["Si", 0.5007, 0.3341, 0.0575], ["Si", 0.6671, 0.6667, 0.0578], ["Si", 0.8342, 0.0008, 0.0576], ["Si", 0.6671, 0.1677, 0.0576], ["Si", 0.8336, 0.5011, 0.0575], ["Si", 0.0008, 0.8344, 0.0573], ["Si", 0.0007, 0.3345, 0.0576], ["C", 0.1667, 0.5, 0.0719], ["C", 0.3333, 0.8333, 0.0719], ["C", 0.1667, 1.0, 0.0719], ["C", 0.3333, 0.3333, 0.0719], ["C", 0.5, 0.6667, 0.0719], ["C", 0.5, 0.1667, 0.0719], ["C", 0.6667, 0.5, 0.0719], ["C", 0.8333, 0.8333, 0.0719], ["C", 0.6667, 1.0, 0.0719], ["C", 0.8333, 0.3333, 0.0719], ["C", 0.0, 0.6667, 0.0719], ["C", 0.0, 0.1667, 0.0719], ["Si", 0.1667, 0.5, 0.1152], ["Si", 0.3333, 0.8333, 0.1152], ["Si", 0.1667, 1.0, 0.1152], ["Si", 0.3333, 0.3333, 0.1152], ["Si", 0.5, 0.6667, 0.1152], ["Si", 0.5, 0.1667, 0.1152], ["Si", 0.6667, 0.5, 0.1152], ["Si", 0.8333, 0.8333, 0.1152], ["Si", 0.6667, 1.0, 0.1152], ["Si", 0.8333, 0.3333, 0.1152], ["Si", 0.0, 0.6667, 0.1152], ["Si", 0.0, 0.1667, 0.1152], ["C", 0.1667, 0.6667, 0.1296], ["C", 0.3333, 0.0, 0.1296], ["C", 0.1667, 0.1667, 0.1296], ["C", 0.3333, 0.5, 0.1296], ["C", 0.5, 0.8333, 0.1296], ["C", 0.5, 0.3333, 0.1296], ["C", 0.6667, 0.6667, 0.1296], ["C", 0.8333, 0.0, 0.1296], ["C", 0.6667, 0.1667, 0.1296], ["C", 0.8333, 0.5, 0.1296], ["C", 0.0, 0.8333, 0.1296], ["C", 0.0, 0.3333, 0.1296], ["Si", 0.1667, 0.6667, 0.1728], ["Si", 0.3333, 0.0, 0.1728], ["Si", 0.1667, 0.1667, 0.1728], ["Si", 0.3333, 0.5, 0.1728], ["Si", 0.5, 0.8333, 0.1728], ["Si", 0.5, 0.3333, 0.1728], ["Si", 0.6667, 0.6667, 0.1728], ["Si", 0.8333, 0.0, 0.1728], ["Si", 0.6667, 0.1667, 0.1728], ["Si", 0.8333, 0.5, 0.1728], ["Si", 0.0, 0.8333, 0.1728], ["Si", 0.0, 0.3333, 0.1728], ["C", 1.0, 0.5, 0.187], ["C", 0.1667, 0.8333, 0.187], ["C", 0.0, 0.0, 0.187], ["C", 0.1667, 0.3333, 0.187], ["C", 0.3333, 0.6667, 0.187], ["C", 0.3333, 0.1667, 0.187], ["C", 0.5, 0.5, 0.187], ["C", 0.6667, 0.8333, 0.187], ["C", 0.5, 1.0, 0.187], ["C", 0.6667, 0.3333, 0.187], ["C", 0.8333, 0.6667, 0.187], ["C", 0.8333, 0.1667, 0.187], ["Si", 1.0, 0.5, 0.2303], ["Si", 0.1667, 0.8333, 0.2303], ["Si", 0.0, 0.0, 0.2303], ["Si", 0.1667, 0.3333, 0.2303], ["Si", 0.3333, 0.6667, 0.2303], ["Si", 0.3333, 0.1667, 0.2303], ["Si", 0.5, 0.5, 0.2303], ["Si", 0.6667, 0.8333, 0.2303], ["Si", 0.5, 1.0, 0.2303], ["Si", 0.6667, 0.3333, 0.2303], ["Si", 0.8333, 0.6667, 0.2303], ["Si", 0.8333, 0.1667, 0.2303], ["C", 0.1667, 0.6667, 0.2448], ["C", 0.3333, 0.0, 0.2448], ["C", 0.1667, 0.1667, 0.2448], ["C", 0.3333, 0.5, 0.2448], ["C", 0.5, 0.8333, 0.2448], ["C", 0.5, 0.3333, 0.2448], ["C", 0.6667, 0.6667, 0.2448], ["C", 0.8333, 0.0, 0.2448], ["C", 0.6667, 0.1667, 0.2448], ["C", 0.8333, 0.5, 0.2448], ["C", 0.0, 0.8333, 0.2448], ["C", 0.0, 0.3333, 0.2448], ["H", 0.1667, 0.6667, 0.2692], ["H", 0.3333, 0.0, 0.2692], ["H", 0.1667, 0.1667, 0.2692], ["H", 0.3333, 0.5, 0.2692], ["H", 0.5, 0.8333, 0.2692], ["H", 0.5, 0.3333, 0.2692], ["H", 0.6667, 0.6667, 0.2692], ["H", 0.8333, 0.0, 0.2692], ["H", 0.6667, 0.1667, 0.2692], ["H", 0.8333, 0.5, 0.2692], ["H", 0.0, 0.8333, 0.2692], ["H", 0.0, 0.3333, 0.2692], ["O", 0.0174, 0.6822, 0.9098], ["O", 0.929, 0.7287, 0.848], ["N", 0.8232, 0.1749, 0.6692], ["Mg", 0.0325, 0.2156, 0.9426], ["O", 0.555, 0.3824, 0.7686], ["O", 0.6409, 0.0833, 0.7298], ["O", 0.6752, 0.3502, 0.9625], ["Hf", 0.8258, 0.7959, 0.6937], ["N", 0.7371, 0.6859, 0.7908], ["O", 0.8296, 0.3451, 0.9091], ["N", 0.5318, 0.1755, 0.9095], ["N", 0.1056, 0.8875, 0.791], ["Hf", 0.6353, 0.464, 0.8105], ["O", 0.621, 0.4988, 0.857], ["N", 0.1746, 0.8383, 0.9602], ["O", 0.1773, 0.1123, 0.7291], ["O", 0.8327, 0.6641, 0.6625], ["N", 0.3266, 0.6611, 0.6686], ["O", 0.0058, 0.5177, 0.6649], ["Hf", 0.2537, 0.5639, 0.8145], ["O", 0.01, 0.0151, 0.9617], ["Hf", 0.4205, 0.4826, 0.8627], ["Hf", 0.0923, 0.2076, 0.8142], ["O", 0.5009, 0.0009, 0.6656], ["N", 0.09, 0.3817, 0.7904], ["Hf", 0.9277, 0.8597, 0.8143], ["Hf", 0.169, 0.4551, 0.7473], ["O", 0.1206, 0.424, 0.9266], ["O", 0.9789, 0.2707, 0.7294], ["Hf", 0.4788, 0.8125, 0.8811], ["Hf", 0.4436, 0.8686, 0.7563], ["O", 0.8838, 0.2027, 0.8355], ["Mg", 0.2004, 0.1436, 0.877], ["O", 0.6598, 0.9372, 0.9072], ["Hf", 0.5904, 0.4001, 0.6939], ["O", 0.8385, 0.6864, 0.9622], ["Hf", 0.1568, 0.1707, 0.6864], ["O", 0.9244, 0.4666, 0.8589], ["Hf", 0.4959, 0.336, 0.9303], ["O", 0.103, 0.6139, 0.8207], ["O", 0.1935, 0.3734, 0.8502], ["Mg", 0.7637, 0.6884, 0.8729], ["Hf", 0.6359, 0.0948, 0.814], ["O", 0.528, 0.0195, 0.9623], ["Hf", 0.9064, 0.4027, 0.813], ["O", 0.7307, 0.823, 0.8434], ["Hf", 0.1881, 0.7064, 0.691], ["O", 0.9454, 0.0429, 0.7858], ["O", 0.4981, 0.4914, 0.6637], ["Hf", 0.6275, 0.2477, 0.7536], ["O", 0.3577, 0.1787, 0.8483], ["O", 0.8409, 0.1745, 0.963], ["O", 0.0825, 0.5434, 0.7215], ["Hf", 0.8981, 0.3597, 0.6975], ["O", 0.1556, 0.3336, 0.665], ["O", 0.1875, 0.002, 0.9081], ["O", 0.0046, 0.5293, 0.9634], ["Hf", 0.6641, 0.9883, 0.69], ["Hf", 0.7841, 0.6001, 0.7495], ["Hf", 0.8269, 0.0312, 0.8655], ["O", 0.1731, 0.8472, 0.6636], ["N", 0.3447, 0.6619, 0.7745], ["Hf", 0.1806, 0.6427, 0.9318], ["N", 0.6492, 0.606, 0.7153], ["N", 0.9482, 0.7676, 0.7274], ["O", 0.6842, 0.5204, 0.914], ["O", 0.4717, 0.2235, 0.7209], ["Hf", 0.3565, 0.011, 0.9366], ["N", 0.3554, 0.1809, 0.9608], ["Mg", 0.4427, 0.0741, 0.8689], ["O", 0.6832, 0.341, 0.6627], ["Hf", 0.8237, 0.0743, 0.7562], ["N", 0.2833, 0.8715, 0.7252], ["N", 0.6387, 0.9273, 0.7838], ["N", 0.6545, 0.8093, 0.6676], ["O", 0.4552, 0.4935, 0.814], ["Mg", 0.3515, 0.2825, 0.7514], ["Hf", 0.7105, 0.1354, 0.9251], ["Mg", 0.3753, 0.0446, 0.6921], ["O", 0.3546, 0.3355, 0.8987], ["O", 0.1901, 0.602, 0.8842], ["Hf", 0.0191, 0.3728, 0.8861], ["O", 0.8375, 0.8177, 0.9082], ["Hf", 0.4735, 0.629, 0.6953], ["O", 0.517, 0.5107, 0.962], ["Mg", 0.7129, 0.3754, 0.8744], ["O", 0.3493, 0.8417, 0.9105], ["N", 0.4255, 0.677, 0.8436], ["Mg", 0.8396, 0.5051, 0.937], ["Hf", 0.6576, 0.6936, 0.9334], ["O", 0.666, 0.8293, 0.9648], ["O", 0.254, 0.2011, 0.7918], ["N", 0.3299, 0.1787, 0.6673], ["Hf", 0.0968, 0.7062, 0.8613], ["O", 0.7874, 0.2279, 0.7786], ["N", 0.5905, 0.0015, 0.8557], ["Hf", 0.2922, 0.0431, 0.8117], ["O", 0.5117, 0.8026, 0.7196], ["O", 0.9953, 0.99, 0.6657], ["Hf", 0.5825, 0.7364, 0.807], ["O", 0.8341, 0.5034, 0.7856], ["O", 0.5185, 0.6458, 0.8976], ["Hf", 0.134, 0.9155, 0.7454], ["O", 0.8149, 0.9637, 0.7182], ["N", 0.9281, 0.161, 0.9012], ["O", 0.3292, 0.6671, 0.9631], ["N", 0.6766, 0.3009, 0.8272], ["O", 0.2694, 0.8966, 0.8488], ["N", 0.0214, 0.042, 0.8462], ["Hf", 0.0193, 0.8591, 0.9321], ["N", 0.4587, 0.0551, 0.7846], ["O", 0.323, 0.4325, 0.7252], ["N", 0.7624, 0.4104, 0.7225]]}, "structure_after_r2scan": {"lattice_angstrom": [[9.228, 5.328, 0.0], [-9.228, 5.328, 0.0], [0.0, 0.0, 43.724]], "sites_fractional": [["Si", 0.9971, 0.4997, 0.626], ["Si", 0.166, 0.8346, 0.6263], ["Si", 0.9974, 0.9966, 0.6275], ["Si", 0.1615, 0.3318, 0.6269], ["Si", 0.33, 0.6622, 0.628], ["Si", 0.3326, 0.1688, 0.6284], ["Si", 0.4968, 0.494, 0.6247], ["Si", 0.6627, 0.8251, 0.6269], ["Si", 0.4977, 0.9979, 0.6272], ["Si", 0.6662, 0.3315, 0.6249], ["Si", 0.8322, 0.6637, 0.6247], ["Si", 0.8294, 0.1658, 0.629], ["C", 0.1651, 0.6662, 0.6127], ["C", 0.333, 0.0013, 0.6131], ["C", 0.1636, 0.1647, 0.6132], ["C", 0.3303, 0.497, 0.6124], ["C", 0.4976, 0.8305, 0.6131], ["C", 0.4985, 0.3299, 0.6116], ["C", 0.664, 0.6622, 0.6114], ["C", 0.8306, 0.9975, 0.614], ["C", 0.6641, 0.1634, 0.6124], ["C", 0.8323, 0.498, 0.6112], ["C", 0.9994, 0.8332, 0.612], ["C", 0.9959, 0.332, 0.6129], ["Si", 0.1666, 0.6665, 0.5694], ["Si", 0.3336, 0.0007, 0.5696], ["Si", 0.1661, 0.166, 0.5697], ["Si", 0.3325, 0.4995, 0.5693], ["Si", 0.4995, 0.8328, 0.5697], ["Si", 0.4993, 0.3321, 0.5689], ["Si", 0.6661, 0.6661, 0.5688], ["Si", 0.8329, 0.9998, 0.57], ["Si", 0.6662, 0.1656, 0.5694], ["Si", 0.8333, 0.4996, 0.5686], ["Si", 0.0002, 0.8338, 0.5691], ["Si", 0.9988, 0.3327, 0.5695], ["C", 0.1667, 0.5, 0.5549], ["C", 0.3333, 0.8333, 0.5549], ["C", 0.1667, 1.0, 0.5549], ["C", 0.3333, 0.3333, 0.5549], ["C", 0.5, 0.6667, 0.5549], ["C", 0.5, 0.1667, 0.5549], ["C", 0.6667, 0.5, 0.5549], ["C", 0.8333, 0.8333, 0.5549], ["C", 0.6667, 1.0, 0.5549], ["C", 0.8333, 0.3333, 0.5549], ["C", 0.0, 0.6667, 0.5549], ["C", 0.0, 0.1667, 0.5549], ["Si", 0.1667, 0.5, 0.5116], ["Si", 0.3333, 0.8333, 0.5116], ["Si", 0.1667, 1.0, 0.5116], ["Si", 0.3333, 0.3333, 0.5116], ["Si", 0.5, 0.6667, 0.5116], ["Si", 0.5, 0.1667, 0.5116], ["Si", 0.6667, 0.5, 0.5116], ["Si", 0.8333, 0.8333, 0.5116], ["Si", 0.6667, 1.0, 0.5116], ["Si", 0.8333, 0.3333, 0.5116], ["Si", 0.0, 0.6667, 0.5116], ["Si", 0.0, 0.1667, 0.5116], ["C", 0.1667, 0.6667, 0.4972], ["C", 0.3333, 0.0, 0.4972], ["C", 0.1667, 0.1667, 0.4972], ["C", 0.3333, 0.5, 0.4972], ["C", 0.5, 0.8333, 0.4972], ["C", 0.5, 0.3333, 0.4972], ["C", 0.6667, 0.6667, 0.4972], ["C", 0.8333, 0.0, 0.4972], ["C", 0.6667, 0.1667, 0.4972], ["C", 0.8333, 0.5, 0.4972], ["C", 0.0, 0.8333, 0.4972], ["C", 0.0, 0.3333, 0.4972], ["Si", 0.1667, 0.6667, 0.454], ["Si", 0.3333, 0.0, 0.454], ["Si", 0.1667, 0.1667, 0.454], ["Si", 0.3333, 0.5, 0.454], ["Si", 0.5, 0.8333, 0.454], ["Si", 0.5, 0.3333, 0.454], ["Si", 0.6667, 0.6667, 0.454], ["Si", 0.8333, 0.0, 0.454], ["Si", 0.6667, 0.1667, 0.454], ["Si", 0.8333, 0.5, 0.454], ["Si", 0.0, 0.8333, 0.454], ["Si", 0.0, 0.3333, 0.454], ["C", 1.0, 0.5, 0.4397], ["C", 0.1667, 0.8333, 0.4397], ["C", 0.0, 0.0, 0.4397], ["C", 0.1667, 0.3333, 0.4397], ["C", 0.3333, 0.6667, 0.4397], ["C", 0.3333, 0.1667, 0.4397], ["C", 0.5, 0.5, 0.4397], ["C", 0.6667, 0.8333, 0.4397], ["C", 0.5, 1.0, 0.4397], ["C", 0.6667, 0.3333, 0.4397], ["C", 0.8333, 0.6667, 0.4397], ["C", 0.8333, 0.1667, 0.4397], ["Si", 1.0, 0.5, 0.3964], ["Si", 0.1667, 0.8333, 0.3964], ["Si", 0.0, 0.0, 0.3964], ["Si", 0.1667, 0.3333, 0.3964], ["Si", 0.3333, 0.6667, 0.3964], ["Si", 0.3333, 0.1667, 0.3964], ["Si", 0.5, 0.5, 0.3964], ["Si", 0.6667, 0.8333, 0.3964], ["Si", 0.5, 1.0, 0.3964], ["Si", 0.6667, 0.3333, 0.3964], ["Si", 0.8333, 0.6667, 0.3964], ["Si", 0.8333, 0.1667, 0.3964], ["C", 0.1667, 0.6667, 0.382], ["C", 0.3333, 0.0, 0.382], ["C", 0.1667, 0.1667, 0.382], ["C", 0.3333, 0.5, 0.382], ["C", 0.5, 0.8333, 0.382], ["C", 0.5, 0.3333, 0.382], ["C", 0.6667, 0.6667, 0.382], ["C", 0.8333, 0.0, 0.382], ["C", 0.6667, 0.1667, 0.382], ["C", 0.8333, 0.5, 0.382], ["C", 0.0, 0.8333, 0.382], ["C", 0.0, 0.3333, 0.382], ["H", 0.1667, 0.6667, 0.3575], ["H", 0.3333, 0.0, 0.3575], ["H", 0.1667, 0.1667, 0.3575], ["H", 0.3333, 0.5, 0.3575], ["H", 0.5, 0.8333, 0.3575], ["H", 0.5, 0.3333, 0.3575], ["H", 0.6667, 0.6667, 0.3575], ["H", 0.8333, 0.0, 0.3575], ["H", 0.6667, 0.1667, 0.3575], ["H", 0.8333, 0.5, 0.3575], ["H", 0.0, 0.8333, 0.3575], ["H", 0.0, 0.3333, 0.3575], ["Si", 0.0008, 0.5067, 0.9999], ["Si", 0.1683, 0.8324, 0.9988], ["Si", 0.9999, 0.9996, 0.999], ["Si", 0.1698, 0.3364, 0.0078], ["Si", 0.3337, 0.6691, 0.9997], ["Si", 0.3402, 0.1699, 0.9983], ["Si", 0.5051, 0.5016, 0.999], ["Si", 0.6673, 0.8331, 0.0013], ["Si", 0.5064, 0.0021, 0.9998], ["Si", 0.6677, 0.3365, 0.9993], ["Si", 0.8345, 0.6705, 0.9996], ["Si", 0.8309, 0.1645, 0.0], ["C", 0.1682, 0.6675, 0.0149], ["C", 0.3365, 0.0009, 0.0135], ["C", 0.1685, 0.1673, 0.0134], ["C", 0.3377, 0.5028, 0.0139], ["C", 0.5007, 0.8339, 0.0146], ["C", 0.5018, 0.3358, 0.0144], ["C", 0.6677, 0.6668, 0.0148], ["C", 0.8355, 0.0015, 0.0145], ["C", 0.6693, 0.1699, 0.0143], ["C", 0.834, 0.5029, 0.0143], ["C", 0.0022, 0.8358, 0.0139], ["C", 0.0002, 0.3353, 0.0133], ["Si", 0.1669, 0.6676, 0.0575], ["Si", 0.3343, 1.0, 0.0568], ["Si", 0.167, 0.166, 0.0579], ["Si", 0.3349, 0.501, 0.0582], ["Si", 0.4994, 0.8336, 0.0575], ["Si", 0.5009, 0.3338, 0.0572], ["Si", 0.6671, 0.6659, 0.0575], ["Si", 0.8334, 0.9996, 0.0575], ["Si", 0.6665, 0.1668, 0.0573], ["Si", 0.8332, 0.5011, 0.0572], ["Si", 1.0, 0.8334, 0.0571], ["Si", 0.9993, 0.3336, 0.0581], ["C", 0.1667, 0.5, 0.0719], ["C", 0.3333, 0.8333, 0.0719], ["C", 0.1667, 1.0, 0.0719], ["C", 0.3333, 0.3333, 0.0719], ["C", 0.5, 0.6667, 0.0719], ["C", 0.5, 0.1667, 0.0719], ["C", 0.6667, 0.5, 0.0719], ["C", 0.8333, 0.8333, 0.0719], ["C", 0.6667, 1.0, 0.0719], ["C", 0.8333, 0.3333, 0.0719], ["C", 0.0, 0.6667, 0.0719], ["C", 0.0, 0.1667, 0.0719], ["Si", 0.1667, 0.5, 0.1152], ["Si", 0.3333, 0.8333, 0.1152], ["Si", 0.1667, 1.0, 0.1152], ["Si", 0.3333, 0.3333, 0.1152], ["Si", 0.5, 0.6667, 0.1152], ["Si", 0.5, 0.1667, 0.1152], ["Si", 0.6667, 0.5, 0.1152], ["Si", 0.8333, 0.8333, 0.1152], ["Si", 0.6667, 1.0, 0.1152], ["Si", 0.8333, 0.3333, 0.1152], ["Si", 0.0, 0.6667, 0.1152], ["Si", 0.0, 0.1667, 0.1152], ["C", 0.1667, 0.6667, 0.1296], ["C", 0.3333, 0.0, 0.1296], ["C", 0.1667, 0.1667, 0.1296], ["C", 0.3333, 0.5, 0.1296], ["C", 0.5, 0.8333, 0.1296], ["C", 0.5, 0.3333, 0.1296], ["C", 0.6667, 0.6667, 0.1296], ["C", 0.8333, 0.0, 0.1296], ["C", 0.6667, 0.1667, 0.1296], ["C", 0.8333, 0.5, 0.1296], ["C", 0.0, 0.8333, 0.1296], ["C", 0.0, 0.3333, 0.1296], ["Si", 0.1667, 0.6667, 0.1728], ["Si", 0.3333, 0.0, 0.1728], ["Si", 0.1667, 0.1667, 0.1728], ["Si", 0.3333, 0.5, 0.1728], ["Si", 0.5, 0.8333, 0.1728], ["Si", 0.5, 0.3333, 0.1728], ["Si", 0.6667, 0.6667, 0.1728], ["Si", 0.8333, 0.0, 0.1728], ["Si", 0.6667, 0.1667, 0.1728], ["Si", 0.8333, 0.5, 0.1728], ["Si", 0.0, 0.8333, 0.1728], ["Si", 0.0, 0.3333, 0.1728], ["C", 1.0, 0.5, 0.187], ["C", 0.1667, 0.8333, 0.187], ["C", 0.0, 0.0, 0.187], ["C", 0.1667, 0.3333, 0.187], ["C", 0.3333, 0.6667, 0.187], ["C", 0.3333, 0.1667, 0.187], ["C", 0.5, 0.5, 0.187], ["C", 0.6667, 0.8333, 0.187], ["C", 0.5, 1.0, 0.187], ["C", 0.6667, 0.3333, 0.187], ["C", 0.8333, 0.6667, 0.187], ["C", 0.8333, 0.1667, 0.187], ["Si", 1.0, 0.5, 0.2303], ["Si", 0.1667, 0.8333, 0.2303], ["Si", 0.0, 0.0, 0.2303], ["Si", 0.1667, 0.3333, 0.2303], ["Si", 0.3333, 0.6667, 0.2303], ["Si", 0.3333, 0.1667, 0.2303], ["Si", 0.5, 0.5, 0.2303], ["Si", 0.6667, 0.8333, 0.2303], ["Si", 0.5, 1.0, 0.2303], ["Si", 0.6667, 0.3333, 0.2303], ["Si", 0.8333, 0.6667, 0.2303], ["Si", 0.8333, 0.1667, 0.2303], ["C", 0.1667, 0.6667, 0.2448], ["C", 0.3333, 0.0, 0.2448], ["C", 0.1667, 0.1667, 0.2448], ["C", 0.3333, 0.5, 0.2448], ["C", 0.5, 0.8333, 0.2448], ["C", 0.5, 0.3333, 0.2448], ["C", 0.6667, 0.6667, 0.2448], ["C", 0.8333, 0.0, 0.2448], ["C", 0.6667, 0.1667, 0.2448], ["C", 0.8333, 0.5, 0.2448], ["C", 0.0, 0.8333, 0.2448], ["C", 0.0, 0.3333, 0.2448], ["H", 0.1667, 0.6667, 0.2692], ["H", 0.3333, 0.0, 0.2692], ["H", 0.1667, 0.1667, 0.2692], ["H", 0.3333, 0.5, 0.2692], ["H", 0.5, 0.8333, 0.2692], ["H", 0.5, 0.3333, 0.2692], ["H", 0.6667, 0.6667, 0.2692], ["H", 0.8333, 0.0, 0.2692], ["H", 0.6667, 0.1667, 0.2692], ["H", 0.8333, 0.5, 0.2692], ["H", 0.0, 0.8333, 0.2692], ["H", 0.0, 0.3333, 0.2692], ["O", 0.0074, 0.662, 0.9096], ["O", 0.9095, 0.6886, 0.848], ["N", 0.8165, 0.1672, 0.6683], ["Mg", 0.0129, 0.1843, 0.9413], ["O", 0.5322, 0.3496, 0.7689], ["O", 0.6366, 0.0664, 0.7304], ["O", 0.6687, 0.345, 0.9623], ["Hf", 0.8345, 0.7929, 0.6939], ["N", 0.7218, 0.6505, 0.7913], ["O", 0.8175, 0.3211, 0.9096], ["N", 0.5233, 0.1602, 0.9093], ["N", 0.0886, 0.8459, 0.7924], ["Hf", 0.6164, 0.4308, 0.8105], ["O", 0.6003, 0.462, 0.8571], ["N", 0.1667, 0.8245, 0.9599], ["O", 0.1639, 0.063, 0.7275], ["O", 0.8383, 0.6679, 0.6615], ["N", 0.3244, 0.6529, 0.6673], ["O", 0.997, 0.5073, 0.6643], ["Hf", 0.2399, 0.529, 0.8124], ["O", 0.0065, 0.0068, 0.9612], ["Hf", 0.4047, 0.4564, 0.8625], ["Hf", 0.0716, 0.1714, 0.8145], ["O", 0.498, 0.9946, 0.6655], ["N", 0.0747, 0.3445, 0.7893], ["Hf", 0.9124, 0.8242, 0.8147], ["Hf", 0.1543, 0.4177, 0.746], ["O", 0.1099, 0.3976, 0.9285], ["O", 0.9591, 0.2447, 0.7288], ["Hf", 0.4551, 0.781, 0.8804], ["Hf", 0.4276, 0.8367, 0.7564], ["O", 0.8623, 0.1586, 0.8337], ["Mg", 0.1889, 0.1207, 0.8768], ["O", 0.6405, 0.8954, 0.9084], ["Hf", 0.5628, 0.3709, 0.6937], ["O", 0.8346, 0.6814, 0.9617], ["Hf", 0.1657, 0.1777, 0.6897], ["O", 0.9152, 0.4312, 0.8585], ["Hf", 0.4914, 0.3289, 0.9295], ["O", 0.0881, 0.5784, 0.8193], ["O", 0.1751, 0.3405, 0.8507], ["Mg", 0.7483, 0.6495, 0.8742], ["Hf", 0.6193, 0.0624, 0.815], ["O", 0.5228, 0.0091, 0.9621], ["Hf", 0.8911, 0.3683, 0.8118], ["O", 0.7137, 0.7889, 0.8435], ["Hf", 0.1792, 0.6854, 0.6899], ["O", 0.9296, 0.0042, 0.7857], ["O", 0.4933, 0.4826, 0.6623], ["Hf", 0.624, 0.2308, 0.7541], ["O", 0.3429, 0.1439, 0.8487], ["O", 0.8335, 0.162, 0.9626], ["O", 0.0789, 0.517, 0.7198], ["Hf", 0.8891, 0.3473, 0.6974], ["O", 0.1486, 0.3233, 0.6642], ["O", 0.1797, 0.9843, 0.9083], ["O", 0.9971, 0.5178, 0.963], ["Hf", 0.6615, 0.9852, 0.6904], ["Hf", 0.7658, 0.5742, 0.7486], ["Hf", 0.8116, 0.9944, 0.866], ["O", 0.1744, 0.8402, 0.664], ["N", 0.3266, 0.622, 0.7714], ["Hf", 0.1725, 0.6269, 0.9322], ["N", 0.637, 0.5871, 0.7142], ["N", 0.9352, 0.7376, 0.7269], ["O", 0.6786, 0.5154, 0.9138], ["O", 0.4607, 0.1911, 0.7217], ["Hf", 0.3477, 0.9994, 0.9373], ["N", 0.3495, 0.1744, 0.96], ["Mg", 0.4184, 0.0368, 0.8713], ["O", 0.6739, 0.338, 0.6623], ["Hf", 0.8092, 0.0446, 0.7572], ["N", 0.2708, 0.8408, 0.725], ["N", 0.6225, 0.895, 0.7836], ["N", 0.655, 0.8055, 0.6667], ["O", 0.4357, 0.4619, 0.814], ["Mg", 0.3314, 0.2321, 0.7525], ["Hf", 0.6967, 0.1087, 0.9247], ["Mg", 0.353, 0.0194, 0.6921], ["O", 0.3421, 0.3116, 0.8986], ["O", 0.1839, 0.5811, 0.8855], ["Hf", 0.0096, 0.3472, 0.8875], ["O", 0.8323, 0.8057, 0.9059], ["Hf", 0.49, 0.6385, 0.6913], ["O", 0.5127, 0.5082, 0.9613], ["Mg", 0.6951, 0.3332, 0.8732], ["O", 0.3394, 0.8299, 0.9105], ["N", 0.408, 0.6487, 0.8423], ["Mg", 0.8303, 0.4895, 0.9361], ["Hf", 0.6483, 0.6968, 0.9316], ["O", 0.667, 0.8287, 0.9648], ["O", 0.2321, 0.1592, 0.7923], ["N", 0.3347, 0.181, 0.6681], ["Hf", 0.0794, 0.6696, 0.86], ["O", 0.7732, 0.1943, 0.7793], ["N", 0.5776, 0.9757, 0.8577], ["Hf", 0.2752, 0.0064, 0.8127], ["O", 0.5075, 0.7924, 0.7188], ["O", 0.9992, 0.9915, 0.6663], ["Hf", 0.571, 0.707, 0.8074], ["O", 0.8084, 0.4567, 0.7831], ["O", 0.4997, 0.619, 0.8968], ["Hf", 0.1197, 0.8762, 0.7467], ["O", 0.8085, 0.9483, 0.7177], ["N", 0.9072, 0.1339, 0.901], ["O", 0.3252, 0.6576, 0.9629], ["N", 0.6643, 0.2707, 0.8265], ["O", 0.2544, 0.8588, 0.8492], ["N", 0.0054, 0.0071, 0.8468], ["Hf", 0.0087, 0.839, 0.9314], ["N", 0.4399, 0.0198, 0.7854], ["O", 0.2785, 0.3522, 0.7236], ["N", 0.7456, 0.3881, 0.7219]]}, "definitions": "The barrier for holes is the channel's valence edge less the insulator's, and that for electrons is the insulator's conduction edge less the channel's. By our own rule, the glass's valence edge passes over one filled level for every 20 anions, which in oxides usually puts it 0.2 to 0.7 eV under the highest, and with nitrogen can put it further. Its conduction edge passes over up to as many empty levels that are spread over fewer than ten atoms.", "run_times": ["r²SCAN and HSE06 on the channel's crystal (8 atoms): 8 s on 16 vCPUs (Intel Xeon).", "melt, quench and vibrations of the glass with PET-MAD, 6 runs (103 atoms): 2,665 to 5,043 s each on 4 vCPUs (AMD EPYC).", "r²SCAN relaxation of the glass in the DFT code, 6 runs (103 atoms): 160 to 564 s each on 16 vCPUs (AMD EPYC, Intel Xeon).", "levels of the glass in the DFT code, once with HSE06 and twice with dielectric-dependent PBE0, 6 runs (103 atoms): 505 to 885 s each on 16 vCPUs (AMD EPYC, Intel Xeon).", "melt and quench of the insulator on the channel with PET-MAD, 10 runs (281 atoms): 1,084 to 1,860 s each on 16 vCPUs (AMD EPYC).", "r²SCAN relaxation of the stack in the DFT code, 10 runs (377 atoms): 238 to 1,096 s each on 16 vCPUs (Intel Xeon)."]}